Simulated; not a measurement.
{"formula": "CrP", "space_group": "Pnma", "property": "phonon-limited electrical resistivity", "method": {"name": "An attempt at harmonic phonons and their coupling to the electrons by linear response in r²SCAN, without spin–orbit coupling, and then at the Boltzmann equation, whose result our own script scales to the converged plasma energy", "program": "dft", "known_error": "In our tests it gave 0.35 to 1.6 times the measured resistivities of 37 compounds, and typically 0.85 times."}, "notes": ["The DFT code relaxed the crystal again in r²SCAN, where its volume is 14.0% smaller, its cell's proportions change by 13% and its atoms move by up to 0.11 Å. Linear response gave its harmonic phonons and their coupling to the electrons, on a mesh that stands for a supercell 12 Å wide. The electrons' smearing of 0.4 eV, with which the phonons were calculated, can hide a weak charge-density wave. For the sums over the Fermi surface, the phonons and their coupling were interpolated onto a much denser mesh.", "Spin fluctuations are left out, and if they are strong here they would add to the resistivity.", "The remaining notes are on the crystal's structure and ground state.", "A non-collinear magnetic order, of which none was calculated, may be lower.", "r²SCAN can give a metal moments that are too large, or that the real one lacks, and can choose the wrong order."], "caution": "The crystal's structure or ground state is in some doubt; see the notes after the results.", "structure": {"cell": {"a": 5.367, "b": 3.481, "c": 5.962}, "sites": [["Cr", "4c", 0.0124, 0.25, 0.2078], ["P", "4c", 0.1995, 0.25, 0.5785]], "relaxed_in": "r²SCAN", "starting_structure": "a calculated one from the Materials Project"}, "values": {"resistivity_300K_microohm_cm": null}, "ground_state": {"method": "r²SCAN", "program": "dft", "energy_above_hull_meV_per_atom": 0, "magnetic_order": "antiferromagnetic"}, "notes_on_the_results": {"notes": ["No value is given. The ground state has moments, which a run in PBEsol didn't keep, and this calculation is of the crystal without them.", "r²SCAN relaxes it to a rather different crystal. The run for the linear response has 3.1 times as many states at the Fermi level as the ground state's, so its coupling could be that of another state. Relaxed again, its volume is 14.0% smaller, its cell's proportions change by 13% and its atoms move by up to 0.11 Å. The run's numbers follow all the same. They may be far off.", "By the Boltzmann equation, phonons give a perfect crystal 44.4 μΩ cm at 300 K, as the inverse of its mean conductivity. It is 32.5 along a, 47.2 along b and 64.2 along c.", "Carriers, in r²SCAN: a plasma energy of 2.67 eV, 0.65 states per eV per atom at the Fermi level, and a root mean square speed of 0.22 × 10⁶ m/s. The plasma energy is a root mean square over directions. It is 3.07 along a, 2.65 along b and 2.22 along c.", "Scattering: λ = 0.29, and λ_tr = 0.31 with each collision counted by how much it turns the current. Half of λ_tr comes from phonons under 30.6 meV. The lifetime, by Drude's formula, is 15.4 fs.", "In μΩ cm, the resistivity is 1207 λ_tr over the square of the plasma energy in eV, times 0.88 for how fully 300 K excites the phonons, and times 0.98 for the rest: the current favours the states that scatter least, and the bands change within kT of the Fermi level. With only the temperature and the phonons' excitation changed, as in Ziman's formula, it rises by 0.418% per K at 300 K, and falls to 3.18 μΩ cm at 77 K, where that formula errs high. Half of the resistivity at 77 K comes from phonons under 24.7 meV.", "The mean free path, weighted by the current, is 3.94 nm. A square wire 8 nm wide along a, the best of three directions at right angles, would have 45.3 μΩ cm, if its walls scatter every electron diffusely. Wires in other directions may differ: in our two tests on cubic metals, they gave up to 7% more in NiAl, and about twice as much in ReO₃.", "By Drude's formula, the resistivity is scaled from the plasma energy on the Fermi surface's mesh to the converged one. The mean free path isn't scaled, and its change with the mesh isn't given. With an eighth of the points on the mesh for the Fermi surface, the resistivity comes out within 1%, and the wire's differs by 1%. The full mesh's density of states is within 3% of the converged one. The phonons' own mesh wasn't refined. At q = (0, 0, 0.5), q = (0, 0.5, 0.5), q = (0.5, 0, 0.5) and q = (0.5, 0.5, 0.5) in the reciprocal axes of the cell that is given, where a distortion would double the primitive cell, the phonons are merely interpolated, so an instability there could be missed.", "The remaining notes are on the crystal's structure and ground state.", "Learned potentials relaxed some other structures of this formula and put them higher, and DFT didn't calculate them, so one may still be lower."]}, "run_times": {"this_property": ["r²SCAN single point, 2 runs (8 atoms): 9 s (90 k-points) and 22 s (924 k-points) on 4 vCPUs (Intel Xeon).", "r²SCAN relaxation, 2 runs (8 atoms): 4 s (400 k-points, 2 steps) and 14 s (350 k-points, 8 steps) on 16 vCPUs (Intel Xeon).", "r²SCAN DFPT electron–phonon coupling with its ground state, Boltzmann resistivity and Eliashberg equations (8 atoms, 432 k-points, 16-point q-mesh, 8,192-point fine k- and q-mesh): 22 min on 60 vCPUs (Intel Xeon).", "Together these used 22 vCPU-hours."]}}